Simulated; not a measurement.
{"series": "NH* → H* + N* on Rh(211)", "what_changes": "the layer that covers the face", "about": "These values are gathered from the members' own records, and the series may have further members that aren't given here. A pair of members is compared in the methods that have both. The methods disagree on it if two put it in opposite orders, each by more than any stated margin, and it's otherwise too close to tell if one is within that margin. Signs are counted likewise. A percentage is null where the mean size is within the margin. Agreement between methods doesn't show that they're right.", "quantities": [{"quantity": "the top above the reactants, in eV", "methods_and_checks": ["Plane-wave PAW DFT. rev-vdW-DF2 made the structures and vibrations, from starts that learned potentials proposed, and r²SCAN+rVV10, optB88-vdW and RPBE are single points on those structures. optB88-vdW is close kin to rev-vdW-DF2, so their agreement shows little. RPBE has no dispersion, so it binds large fragments too weakly, to the slab and to each other. A star marks what is adsorbed. Energies are electronic, with no zero-point energy unless they say so. PET-MAD ran with D3 dispersion. A covered cell keeps its whole layer, and no barrier to getting through that is counted. Against 15 barriers of small molecules on Ru, Rh, Ir and NiAl, derived from measurements (three are those of functionals that match molecular beams, one of them RPBE), the mean absolute error was 0.41 eV (46% of the mean size) in rev-vdW-DF2, 0.50 (55%) in r²SCAN+rVV10, 0.35 (39%) in optB88-vdW and 0.16 (18%) in RPBE. On average rev-vdW-DF2 put the 7 from the gas 0.56 eV (77%) too low, the 5 splittings on the surface 0.29 eV (31%) too low and the 3 recombinations 0.28 eV (22%) too high. In rev-vdW-DF2, 29 differences between them of over 0.2 eV (0.87 on average) were 58% off, and 86% had the right sign. So rev-vdW-DF2 missed our pass mark (0.2 eV and 25%, with differences under 50% off and 85% right in sign). RPBE met it. Trends between faces are barely tested. No measured case had a halogen, a precursor or a large ligand, or was on Mo or a silicide. That check is of clean faces. Among spectators only two values were checked, water's binding among O on Ru and CO's barrier to burning among O on Rh (with 0.44 of a layer, against the measured 0.5), and the mean absolute error was 0.18 eV (20% of the mean size) in rev-vdW-DF2, 0.33 (37%) in r²SCAN+rVV10, 0.18 (21%) in optB88-vdW and 0.27 (30%) in RPBE. These are too few for a pass."], "members": [{"member": "none", "rev-vdW-DF2": 1.06, "r²SCAN+rVV10": 1.08, "optB88-vdW": 1.11, "RPBE": 1.09}, {"member": "NH*, 10 in the cell, or 9.4 a nm²", "note": "Its own record lists doubts.", "rev-vdW-DF2": 0.78, "optB88-vdW": 0.87}]}]}